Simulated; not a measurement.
{"formula": "CsUF5", "space_group": "Imma", "property": "band gap", "method": {"name": "HSE06, without phonons or spin–orbit coupling", "program": "dft", "known_error": "We have no test on such magnets, and in our tests on four magnetic dioxides of actinides HSE06 missed the measured gap by 0.3 eV on average."}, "notes": ["Spin–orbit coupling, which is left out, splits a partly filled f shell, and may change this gap markedly.", "Coordinates of k are in the reciprocal axes of the conventional cell.", "The remaining notes are on the crystal's structure and ground state.", "The ground state's moments on uranium are the spins alone, without the orbital moments that spin–orbit coupling brings. The real moments on uranium, and their order, may be quite different, or they may vanish.", "r²SCAN+U can choose the wrong magnetic order, or give one to a crystal that really has none."], "caution": "The crystal's structure or ground state is in some doubt; see the notes after the results.", "structure": {"cell": {"a": 8.717, "b": 8.893, "c": 8.613}, "sites": [["Cs", "4e", 0, 0.25, 0.4752], ["U", "4a", 0, 0, 0], ["F", "4e", 0, 0.25, 0.0757], ["F", "8f", 0.2454, 0, 0], ["F", "8h", 0, 0.0517, 0.7586]], "relaxed_in": "r²SCAN+U (U = 1 eV on uranium)", "starting_structure": "a calculated one from the Alexandria database"}, "values": {"band_gap_eV": 3.74, "gap_type": "direct", "valence_top_at": "zone-boundary point k = (0.5, 0, 0.5)", "conduction_bottom_at": "zone-boundary point k = (0.5, 0, 0.5)", "least_direct_gap_eV": 3.74, "band_gap_with_spin_orbit_eV": null, "sizes_of_the_largest_moments_within_atomic_spheres_μB": {"U": 1.63}}, "ground_state": {"method": "r²SCAN+U", "program": "dft", "energy_above_hull_meV_per_atom": 90, "band_gap_eV": 2.32, "band_gap_with_spin_orbit_eV": 2.11, "magnetic_order": "antiferromagnetic", "kind_of_order_is_decided_in_this_method": false}, "notes_on_the_results": {"notes": ["The valence bands are as high at Γ, to within 0.01 eV.", "The conduction bands are as low at the zone-boundary point k = (0, 0.5, 0.5), to within 0.01 eV.", "HSE06 with spin–orbit coupling isn't set up here for magnets. The change that the coupling makes in r²SCAN+U would leave a gap of 3.53 eV, but what it does to this partly filled shell there needn't hold in HSE06.", "The remaining notes are on the crystal's structure and ground state.", "The crystal lies 90 meV per atom above another structure of this formula, one built by analogy with a form of CsTbF₅, in space group Cmce.", "The magnetic order is undecided, since the lowest states are too close to rank with confidence.", "An order of the f orbitals strains the crystal by up to 0.2% and shifts atoms by up to 0.03 Å, which is averaged out in the structure that is given."]}, "run_times": {"this_property": ["HSE06 single point with band energies, 2 runs (14 atoms, 3×3×3 k-mesh, spin-polarised): 7.5 min (bands at 5 k-points) and 11 min (bands at 7 k-points) on 16 vCPUs (Intel Xeon).", "PBEsol+U single point, 2 runs (14 atoms, 2×2×2 k-mesh, spin-polarised): 17 to 63 s each on 4 vCPUs (Intel Xeon).", "PBEsol+U search for the lowest filling of the orbitals (14 atoms, 2×2×2 k-mesh, spin-polarised, light settings): 1.9 min on 4 vCPUs (Intel Xeon).", "Together these used 5.3 vCPU-hours."]}}